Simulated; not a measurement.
{"formula": "Ba3Mg2Au4Zn2", "space_group": "P-3m1", "property": "plasma frequency and Fermi velocity", "method": {"name": "r²SCAN", "program": "The DFT code and BoltzTraP2 26.3.1", "known_error": "In our tests on 28 metals, its plasma frequencies missed the measured ones by 13% in the median and were mostly too high, most of all in the magnets Fe and FeSn, at 1.7 and 2.6 times the measured."}, "notes": ["BoltzTraP2 interpolated the bands from 553 irreducible k-points. The sums over the Fermi surface are at 300 K, without spin–orbit coupling. The plasma frequency is Drude's, unscreened. All electrons are taken to have one mean free path λ, which isn't calculated. Correlations that make electrons heavier are left out."], "values": {"plasma_frequency_eV": 3.74, "rms_fermi_velocity_1e5_m_per_s": 4.9, "resistivity_times_mean_free_path_1e-16_ohm_m2": 20.6, "lowest_plasma_frequency_eV": 3.32, "highest_plasma_frequency_eV": 3.94, "resistivity_times_mean_free_path_along_best_axis_1e-16_ohm_m2": 18.0, "resistivity_times_mean_free_path_along_worst_axis_1e-16_ohm_m2": 29.0}, "structure": {"cell": {"a": 4.6, "c": 16.833}, "sites": [["Ba", "1a", 0, 0, 0], ["Ba", "2c", 0, 0, 0.2719], ["Mg", "2d", "1/3", "2/3", 0.4425], ["Au", "2d", "1/3", "2/3", 0.1349], ["Au", "2d", "1/3", "2/3", 0.6033], ["Zn", "2d", "1/3", "2/3", 0.8645]], "relaxed_in": "r²SCAN", "starting_structure": "a calculated one from the Alexandria database"}, "ground_state": {"method": "r²SCAN", "program": "dft", "energy_above_hull_meV_per_atom": 49, "magnetic_order": "none"}, "notes_on_the_results": {"notes": ["The plasma frequency is 3.94 eV in the ab plane and 3.32 along c, with a root mean square of 3.74. On their own k-mesh, these sums have 0.62 states per eV and atom at the Fermi level.", "The resistivity times λ is 18.0 × 10⁻¹⁶ Ω m² in the ab plane and 29.0 along c, with a harmonic mean of 20.6."]}, "run_times": {"this_property": ["r²SCAN single point with band energies, 7 runs (11 atoms, 225 k-points): from 11 s (bands at 36 k-points) to 36 s (bands at 320 k-points) on 16 vCPUs (AMD EPYC), summing to 2.5 min.", "BoltzTraP2, band interpolation and Boltzmann transport, 4 runs (11 atoms, 7 bands): from 7 s (36 irreducible k-points) to 13 s (553 irreducible k-points) on 4 vCPUs (Intel Xeon), summing to 36 s.", "Together these used 43 vCPU-minutes."]}}